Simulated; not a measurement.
{"material": "amorphous Sn₇₁Ga₁₆Mg₁₃ oxide", "nominal_atomic_percent": {"Ga": 5.73, "Mg": 4.66, "O": 64.16, "Sn": 25.45}, "how_its_cells_were_made": "The learned potential PET-MAD-S 1.6 cooled 6 melts of about 102 atoms (starting temperature 3100 to 3600 K) at 67 to 79 K/ps, with its pressure corrected to DFT's, to 45% of their starting temperature, and then to 300 K in a few ps. VASP, in r²SCAN+rVV10 without spin, then relaxed each glass's atoms and volume at 0 K. Springs kept the hot anions from pairing. So fast a quench leaves more disorder than a real glass has, and the composition may really crystallise or unmix.", "cells": 6, "density": {"method": "The volume that VASP's r²SCAN+rVV10 gave after the learned potential's quench.", "known_error": "It was 4% from the measured density (root mean square) in 45 oxide glasses and dense films.", "g_per_cm3": 6.08}, "thermal_conductivity": {"method": "Calculated by the harmonic theory of Allen and Feldman, in r²SCAN+rVV10 without spin, by our plane-wave PAW DFT code. That relaxed each cell's atoms again at its volume, to 0.003 eV/Å, and found its force constants by perturbation theory, at 500 eV and Γ. They were interpolated to 4×4×4 wavevectors, with the long-ranged forces of the Born charges. A mode's diffusivity sums its couplings to the others by the heat flux, and we gave that sum's delta function a Gaussian's standard deviation of 1.1 meV, which is four spacings of the lower half of the modes. The modes have Bose–Einstein statistics, and the structure is frozen at every temperature. Anharmonicity, the long free paths of sound waves, any electrons' heat and a film's interfaces are left out.", "known_error": "It usually reads low, and it failed its check on films. For about 55 bulk oxide glasses at room temperature, it gave a median 0.8 of the measured value, and 0.65 to 1.1 for eight in ten. About a quarter of those were measured as diffusivities, which we multiplied by our own heat capacities. For 19 oxide and nitride films the median was 0.8 too, but that range was 0.5 to 1.6, and it predicted the changes between one laboratory's films no better than assuming none. In–Zn and In–Ga–Zn oxides read 0.45 to 0.75, and no oxide of Hf or Zr could be checked. Other temperatures are nearly unchecked, and the cold values can be much lower still, as Si₃N₄'s was at 100 K.", "numerical_tests": "In tests on three to fourteen oxide cells each, other k-points, a higher cutoff or HSE06 moved the value at 300 K by under 2%. Twice the atoms moved Al₂O₃'s by 2%, and SiO₂'s by −1 ± 8%. VASP's force constants, with our own sum, agreed within 3% in two cells.", "at_300_k_w_per_m_k": 0.838, "its_standard_error_over_the_cells": 0.008, "by_cell_at_300_k_w_per_m_k": {"1": 0.84, "2": 0.825, "3": 0.865, "4": 0.81, "5": 0.843, "6": 0.842}, "thermal_diffusivity_at_300_k_mm2_per_s": 0.336, "by_temperature_w_per_m_k": {"100 K": 0.437, "150 K": 0.595, "200 K": 0.705, "250 K": 0.783, "300 K": 0.838, "400 K": 0.905, "500 K": 0.942, "600 K": 0.964}}, "minimum_thermal_conductivity": {"method": "Cahill and Pohl's formula, for comparison, with the speeds of sound from Voigt's averages of VASP's r²SCAN+rVV10 elastic constants. For those a learned potential proposed how the ions follow a strain.", "known_error": "For about 75 oxides and nitrides, the value at 300 K was a median 1.0 times the measured one, and 0.7 to 1.6 for eight in ten. Such cells' Young's moduli average about a fifth under the measured ones, so the speeds are probably a tenth low.", "longitudinal_and_transverse_speeds_km_per_s": [5.45, 2.81], "at_300_k_w_per_m_k": 1.0, "at_high_temperature_w_per_m_k": 1.1}, "thermodynamics": {"method": "Our harmonic sums over the same r²SCAN+rVV10 modes of our DFT code, at constant volume.", "known_error": "They weren't checked against measurements. They leave out anharmonicity, expansion, the glass transition and the configurational entropy.", "heat_capacity_j_per_g_k": {"100 K": 0.165, "150 K": 0.252, "200 K": 0.32, "250 K": 0.372, "300 K": 0.41, "400 K": 0.458, "500 K": 0.486, "600 K": 0.503}, "vibrational_entropy_at_300_k_j_per_k_and_mole_of_atoms": 19.2, "zero_point_energy_mev_per_atom": 69.6}, "vibrations": {"method": "Our sums over the same harmonic r²SCAN+rVV10 modes and Allen–Feldman diffusivities of our DFT code, with the cells pooled. A participation ratio is 1 where all atoms share a mode's energy equally.", "known_error": "They weren't checked against measurements. In four cells of various glasses, VASP's wavenumbers agreed within about 5 cm⁻¹ (root mean square). So small a cell describes the lowest band poorly, and overstates a localised mode's participation ratio.", "columns": ["per cent of the modes", "their mean diffusivity in mm²/s", "per cent of the conductivity at 300 K", "their mean participation ratio at Γ", "per cent of the infrared intensity at Γ, by the Born charges of every cell"], "by_wavenumber_per_cm": {"0 to 50": [1.3, 1.054, 5.3, 0.15, 0.2], "50 to 100": [6.4, 0.554, 13.9, 0.27, 1.1], "100 to 150": [9.4, 0.451, 16.3, 0.31, 1.7], "150 to 200": [9.6, 0.404, 14.5, 0.37, 3.7], "200 to 250": [9.2, 0.347, 11.6, 0.39, 7.1], "250 to 300": [8.1, 0.291, 8.1, 0.38, 7.8], "300 to 350": [7.0, 0.25, 5.7, 0.36, 8.6], "350 to 400": [6.3, 0.221, 4.2, 0.3, 9.1], "400 to 450": [6.0, 0.235, 4.0, 0.28, 9.6], "450 to 500": [6.4, 0.248, 4.1, 0.28, 11.4], "500 to 550": [6.0, 0.257, 3.7, 0.27, 12.1], "550 to 600": [5.7, 0.238, 3.0, 0.26, 9.1], "600 to 650": [5.2, 0.219, 2.2, 0.22, 6.7], "650 to 700": [4.6, 0.199, 1.6, 0.18, 4.6], "700 to 750": [4.5, 0.165, 1.2, 0.15, 4.3], "750 to 800": [3.1, 0.096, 0.4, 0.09, 2.0], "800 to 850": [1.1, 0.021, 0.0, 0.03, 0.7], "850 to 900": [0.2, 0.009, 0.0, 0.01, 0.2], "900 to 950": [0.1, 0.003, 0.0, 0.01, 0.1]}}, "dielectric_response": {"method": "Perturbation theory in r²SCAN+rVV10 by our DFT code, on a shifted 2×2×2 mesh, with the ions' part from the harmonic modes at Γ. One soft mode can dominate that part in a cell, so these are medians over every cell.", "known_error": "These weren't themselves checked against measurements. In 356 oxide cells both constants were a median 2% above those of a method in VASP, whose static constant erred by about 25% against measured oxides. That one was 1.6 to 1.8 times too high for five of nine films with much La or Zr, and only 0.4 to 0.6 of the four highest measured constants, those of Nb₂O₅, SrTa₂O₆, LaLuO₃ and a bismuth borate.", "electronic_dielectric_constant": 4.09, "static_dielectric_constant": 14.7, "mean_born_charges_e": {"Ga": 3.03, "Mg": 2.16, "O": -2.05, "Sn": 4.07}}, "run_times": ["r²SCAN+rVV10 relaxation, perturbation theory with a field and Allen–Feldman sums in our DFT code, 6 runs (100 to 103 atoms): 641 to 850 s each on 16 vCPUs (AMD EPYC)."]}